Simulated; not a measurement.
{"formula": "Hf2WCr3", "space_group": "R-3m", "property": "plasma frequency and Fermi velocity", "method": {"name": "r²SCAN", "program": "The DFT code and BoltzTraP2 26.3.1", "known_error": "In our tests on 28 metals, its plasma frequencies missed the measured ones by 13% in the median and were mostly too high, most of all in the magnets Fe and FeSn, at 1.7 and 2.6 times the measured."}, "notes": ["BoltzTraP2 interpolated the bands from 595 irreducible k-points. The sums over the Fermi surface are at 300 K, without spin–orbit coupling, averaged over magnetic domains. The plasma frequency is Drude's, unscreened. All electrons are taken to have one mean free path λ, which isn't calculated. Correlations that make electrons heavier are left out.", "These are the figures of the magnetic order that is given, and can change much with that order.", "The remaining notes are on the crystal's structure and ground state.", "r²SCAN puts the magnetic metals Cr, Fe and Co too low in energy beside many of their compounds, so one that has been made can seem unstable, most of all where that element is among its competing phases.", "r²SCAN can give a metal moments that are too large, or that the real one lacks, and can choose the wrong order."], "caution": "The crystal's structure or ground state is in some doubt; see the notes after the results.", "structure": {"cell": {"a": 5.092, "c": 12.601}, "sites": [["Hf", "6c", 0, 0, 0.3758], ["W", "3a", 0, 0, 0], ["Cr", "9d", 0.5, 0, 0.5]], "relaxed_in": "r²SCAN", "starting_structure": "a calculated one from the Alexandria database"}, "values": {"plasma_frequency_eV": 3.65, "rms_fermi_velocity_1e5_m_per_s": 4.35, "resistivity_times_mean_free_path_1e-16_ohm_m2": 17.5, "lowest_plasma_frequency_eV": 3.55, "highest_plasma_frequency_eV": 3.84, "resistivity_times_mean_free_path_along_best_axis_1e-16_ohm_m2": 17.1, "resistivity_times_mean_free_path_along_worst_axis_1e-16_ohm_m2": 17.7, "spin_polarisation_of_current_percent": 4}, "ground_state": {"method": "r²SCAN", "program": "dft", "energy_above_hull_meV_per_atom": 85, "magnetic_order": "ferrimagnetic"}, "notes_on_the_results": {"notes": ["The plasma frequency is 3.55 eV in the ab plane and 3.84 along c, with a root mean square of 3.65.", "The resistivity times λ is 17.7 × 10⁻¹⁶ Ω m² in the ab plane and 17.1 along c, with a harmonic mean of 17.5.", "The mean plasma frequency is 2.63 eV for the spin of the positive moments and 2.54 eV for the spin of the negative moments, which add in squares. In these sums the two spins have 0.21 and 0.21 states per eV and atom, with root-mean-square velocities of 4.46 and 4.25 × 10⁵ m/s. With one relaxation time, the current's spin polarisation is 4%, in favour of the spin of the positive moments.", "The remaining notes are on the crystal's structure and ground state.", "In its magnetic order, a distortion strains the crystal by up to 0.3%, which is averaged out in the structure that is given."]}, "run_times": {"this_property": ["r²SCAN single point with band energies, 3 runs (6 atoms, 945 k-points, spin-polarised): from 19 s (bands at 320 k-points) to 38 s (bands at 595 k-points) on 16 vCPUs (AMD EPYC), summing to 86 s.", "BoltzTraP2, band interpolation and Boltzmann transport, 2 runs (6 atoms, 12 bands): 10 s (205 irreducible k-points) and 12 s (595 irreducible k-points) on 4 vCPUs (AMD EPYC).", "Together these used 24 vCPU-minutes."]}}